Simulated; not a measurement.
{"formula": "In2Sn2Bi", "space_group": "I4/mmm", "property": "optical response and colour of a metal", "method": {"name": "r²SCAN+rVV10", "program": "dft", "known_error": "In our tests on 21 metals, its reflectance near 633 nm missed the measured one by 4 percentage points in the median, but by 19 to 28 in copper, TiN and AuAl₂, and in an earlier test by 38 in VN."}, "notes": ["The spectrum is that of independent particles, without local fields or spin–orbit coupling. The free electrons' damping isn't calculated, but taken as 0.1 eV. The transitions between bands are smeared by 0.1 eV, and their lifetimes, which would smooth peaks and dips, are left out.", "A reflectance is a flat surface's at normal incidence, and the colour is that of its mirror reflection in daylight. They and ε are means over polarisations. The film is free-standing and has that mean ε, and the sunlight is AM1.5G. The sphere is far smaller than the wavelength, and a value for a range is a mean over photon energy. The dip is the lowest clear local minimum from 390 to 750 nm, and its place is only rough.", "The lowest plasmon is taken as the first energy at which ε₁ rises through zero with an ε₂ under 2, or under 5 if that zero is sharp. The strongest peak of energy loss can lie far higher. Over 8 eV ε₁ often grazes zero, so the plasmon can be many eV wide, and another zero could have counted. Its energy hasn't been tested against measurement."], "values": {"unscreened_plasma_energy_of_free_electrons_eV": 8.22, "least_unscreened_plasma_energy_over_polarisations_eV": 6.85, "polarisation_of_plasmon_and_onset": "across c", "lowest_plasmon_eV": 12.17, "interband_onset_eV": null, "reflectance_percent": {"450 nm": 83, "550 nm": 83, "633 nm": 80, "650 nm": 79}, "permittivity_at_633_nm": {"ε1": -33, "ε2": 36}, "dip_in_reflectance": {"wavelength_nm": 690, "reflectance_percent": 78}, "interband_ε2": {"0.5 eV": 152, "0.75 eV": 86, "1 eV": 79, "1.25 eV": 49, "1.5 eV": 39, "2 eV": 34, "3 eV": 10, "5 eV": 1.9}, "plasmonic_quality_−ε1/ε2_at_633_nm": 0.91, "colour_CIELAB": {"L*": 93, "a*": -1, "b*": -1, "C*": 1}, "sunlight_absorbed_by_an_opaque_piece_percent": 16, "daylight_through_a_10_nm_film_percent": 9, "width_of_hyperbolic_range_eV": 0.0, "absorption_of_a_small_sphere_in_water_um2_per_um3": {"400 to 700 nm": 4.9, "700 to 1350 nm": 1.7}, "mean_interband_ε2_from_800_to_2500_nm": 74}, "structure": {"cell": {"a": 3.502, "c": 22.437}, "sites": [["In", "4e", 0, 0, 0.3947], ["Sn", "4e", 0, 0, 0.2032], ["Bi", "2a", 0, 0, 0]], "relaxed_in": "r²SCAN+rVV10", "starting_structure": "a calculated one from the Alexandria database"}, "ground_state": {"method": "r²SCAN+rVV10", "program": "dft", "energy_above_hull_meV_per_atom": 117, "magnetic_order": "none"}, "notes_on_the_results": {"notes": ["The free electrons' plasma energy is 8.22 eV (8.8 across c and 6.8 along c). The plasmon is given for light polarised across c, where the crystal conducts best. With the transitions between bands, the lowest plasmon lies at 12.17 eV, where that polarisation's ε₁ rises through zero and ε₂, with the free electrons' part, is 0.27.", "For light polarised across c, the ε₂ of the transitions between bands is already over 1 at 0.3 eV, the lowest energy that is looked at, so no onset is given. A clear window, in which it stays under 1 just above the plasmon, is looked for only where the plasmon lies under 5 eV.", "At 633 nm, depending on the polarisation, it reflects 83% across c and 74% along c, a contrast of 10 points by the unrounded values.", "The absorption of a small sphere of it in water has no strong, clear peak between 0.5 and 5 eV, but rises to 60 μm² per μm³ by 5 eV. The sphere's plasmon needs ε₁ near −3.5 and a small ε₂."]}, "run_times": {"this_property": ["r²SCAN+rVV10 single point with independent-particle optics (5 atoms, 576 k-points, 77 bands, k·p interpolation between the k-points): 79 s on 4 vCPUs (AMD EPYC)."]}}